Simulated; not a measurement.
{"formula": "LiRh2Si", "space_group": "Fm-3m", "property": "plasma frequency and Fermi velocity", "method": {"name": "r²SCAN", "program": "The DFT code and BoltzTraP2 26.3.1", "known_error": "In our tests on 28 metals, its plasma frequencies missed the measured ones by 13% in the median and were mostly too high, most of all in the magnets Fe and FeSn, at 1.7 and 2.6 times the measured."}, "notes": ["BoltzTraP2 interpolated the bands from 145 irreducible k-points. The sums over the Fermi surface are at 300 K, without spin–orbit coupling. The plasma frequency is Drude's, unscreened. All electrons are taken to have one mean free path λ, which isn't calculated. Correlations that make electrons heavier are left out."], "values": {"plasma_frequency_eV": 6.74, "rms_fermi_velocity_1e5_m_per_s": 9.45, "resistivity_times_mean_free_path_1e-16_ohm_m2": 10.4}, "structure": {"cell": {"a": 5.743}, "sites": [["Li", "4a", 0, 0, 0], ["Rh", "8c", 0.25, 0.25, 0.25], ["Si", "4b", 0.5, 0.5, 0.5]], "relaxed_in": "r²SCAN", "starting_structure": "a calculated one from the Materials Project"}, "ground_state": {"method": "r²SCAN", "program": "dft", "energy_above_hull_meV_per_atom": 0, "magnetic_order": "none"}, "notes_on_the_results": {"notes": ["On their own k-mesh, these sums have 0.23 states per eV and atom at the Fermi level."]}, "run_times": {"this_property": ["r²SCAN single point with band energies, 3 runs (4 atoms, 1,024 k-points): from 7 s (bands at 72 k-points) to 13 s (bands at 320 k-points) on 4 vCPUs (Intel Xeon), summing to 28 s.", "BoltzTraP2, band interpolation and Boltzmann transport, 2 runs (4 atoms, 3 bands): 7 s (72 irreducible k-points) and 7 s (145 irreducible k-points) on 4 vCPUs (Intel Xeon).", "Together these used 2.8 vCPU-minutes."]}}